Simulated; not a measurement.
{"formula": "WC", "space_group": "P-6m2", "property": "surface energy and work function", "of": {"face": "(1 0 -1 1)", "terminations": ["C, with W at 0.31 Å beneath it as cut", "W, with C at 0.31 Å beneath it as cut"]}, "method": {"name": "r²SCAN on a slab", "program": "dft", "known_error": "In our r²SCAN tests, work functions were 0.2 eV too low on average and up to 0.7 (37 faces of 16 crystals), and five elements' mean surface energies within 21% of measurement; compounds' are untested."}, "notes": ["The surface stress is rough: in our test on one face of a metal, it went from 0.8 to 1.9 N/m with the mesh and the thickness.", "The slab's two sides differ, so its energy and stress are their means, and any pair of numbers is in the order of the terminations.", "The slab is bare and stoichiometric. A learned potential (PET-OMat) chose its cut and starting positions, from which r²SCAN relaxed it, with its middle held. A reconstruction may have been missed, and no other thickness was tried.", "The values leave out spin–orbit coupling."], "structure": {"cell": {"a": 2.912, "c": 2.836}, "sites": [["W", "1a", 0, 0, 0], ["C", "1d", "1/3", "2/3", 0.5]], "relaxed_in": "r²SCAN", "starting_structure": "a measured one from the Crystallography Open Database", "slab": {"atoms": 16, "thickness_A": 15.1, "surface_cell": {"a": 2.91, "b": 4.06, "gamma": 69.0}}}, "values": {"mean_surface_energy_J_per_m2": 4.05, "work_function_eV": [4.45, 4.09], "mean_tensile_surface_stress_averaged_over_directions_N_per_m": 5.0, "outer_atoms_move_out_from_slab_middle_A": [{"C": -0.05}, {"W": -0.1}]}, "measured": ["Measured on WC (P-6m2): mean surface energy 2.8 J/m².", "Measured on WC (P-6m2): work function 3.6 eV (Richardson constant 2.7 A/cm2K2).", "Measured on WC (P-6m2): work function 3.6 eV (298 K).", "Measured on WC (P-6m2): work function 4.3 eV.", "Measured on WC (P-6m2): work function 3.6 eV (Richardson value, A = 2.7 A/cm2K2, thermionic emission)."], "ground_state": {"method": "r²SCAN", "program": "dft", "energy_above_hull_meV_per_atom": 0, "magnetic_order": "none"}, "notes_on_the_results": {"notes": ["The cut breaks 27.1 W–C (2.20 Å) and 27.1 W–W (2.84 to 2.91 Å) bonds per nm², for the two new faces together."]}, "run_times": {"this_property": ["The learned potential PET-OMat, first guess at the structure, which DFT may not use (2 atoms): 9 s on 4 vCPUs (AMD EPYC).", "The learned potential PET-OMat, screening and relaxations of candidate slabs, 3 runs (at most 112 atoms): from 15 s (1 face) to 82 s (12 faces) on 16 vCPUs, summing to 2.1 min.", "r²SCAN relaxation in a fixed cell, 3 runs (cell with vacuum): from 50 s (16 atoms, 169 k-points, 5 steps) to 1.9 min (24 atoms, 104 k-points, 6 steps) on 16 vCPUs, summing to 4.1 min.", "r²SCAN single point, 3 runs (cell with vacuum): from 10 s (12 atoms, 380 k-points) to 24 s (24 atoms, 209 k-points) on 16 vCPUs (AMD EPYC), summing to 50 s.", "r²SCAN single point, 3 runs: from 11 s (4 atoms, 4,807 k-points) to 28 s (2 atoms, 12,635 k-points) on 4 vCPUs (AMD EPYC), summing to 52 s.", "Together these used 1.9 vCPU-hours.", "These runs were for 3 cuts of its faces together."]}}